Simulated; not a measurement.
{"material": "amorphous Hf₆₀La₄₀ oxynitride with 46% N", "nominal_atomic_percent": {"Hf": 24.36, "La": 16.24, "N": 27.33, "O": 32.08}, "how_its_cells_were_made": "The learned potential PET-MAD-S 1.6 cooled 6 melts of about 99 atoms (starting temperature 4400 to 4500 K) at 97 to 99 K/ps, with its pressure corrected to DFT's, to 45% of their starting temperature, and then to 300 K in a few ps. VASP, in r²SCAN+rVV10 without spin, then relaxed each glass's atoms and volume at 0 K. Springs kept the hot anions from pairing. So fast a quench leaves more disorder than a real glass has, and the composition may really crystallise or unmix.", "cell": "Number 4 of 6. One cell's values scatter about the glass's.", "atoms_in_the_cell": {"Hf": 23, "La": 16, "N": 26, "O": 31}, "structure": {"method": "A learned potential's quench, last relaxed in r²SCAN+rVV10 by our DFT code.", "cubic_cell_side_angstrom": 11.386, "positions_angstrom": {"Hf": [[0.27, 3.43, 4.78], [9.78, 4.98, 10.64], [0.88, 8.34, 7.72], [6.35, 5.76, 5.59], [2.08, 2.9, 2.21], [5.89, 0.79, 10.29], [9.48, 1.66, 10.03], [6.54, 5.72, 10.25], [10.1, 9.21, 2.37], [0.01, 1.0, 7.54], [10.0, 7.32, 4.95], [10.82, 1.34, 1.41], [3.53, 8.66, 6.23], [9.42, 10.02, 6.99], [8.33, 7.18, 0.91], [7.29, 3.14, 0.63], [5.93, 0.46, 6.16], [7.6, 0.27, 1.86], [3.31, 8.88, 2.29], [6.0, 9.3, 0.64], [8.84, 6.81, 8.17], [4.31, 3.59, 10.7], [3.64, 0.43, 1.15]], "La": [[7.24, 3.3, 7.7], [1.27, 2.65, 10.33], [1.74, 6.55, 4.07], [2.16, 6.35, 11.07], [6.17, 9.06, 8.13], [8.73, 4.65, 3.31], [6.69, 9.03, 4.26], [9.24, 9.69, 10.33], [8.98, 1.02, 4.66], [5.58, 2.73, 3.78], [5.11, 6.04, 1.84], [1.36, 10.27, 10.45], [4.02, 5.81, 7.99], [0.15, 4.74, 7.74], [3.32, 2.06, 7.51], [1.2, 10.52, 4.58]], "N": [[2.91, 3.89, 8.99], [4.54, 5.68, 10.54], [9.07, 4.74, 8.8], [5.68, 0.05, 1.05], [11.36, 8.48, 3.92], [1.46, 1.28, 0.97], [2.75, 6.94, 1.89], [6.42, 5.03, 3.73], [8.0, 9.44, 1.27], [6.43, 7.34, 0.14], [5.26, 8.52, 2.42], [8.03, 5.08, 0.67], [9.08, 7.14, 2.89], [5.45, 4.34, 6.69], [7.79, 1.18, 11.12], [9.31, 7.05, 10.48], [8.44, 8.79, 8.36], [0.99, 2.61, 6.49], [9.77, 11.28, 2.5], [3.96, 1.47, 10.67], [1.91, 9.76, 6.68], [10.13, 2.96, 0.19], [10.69, 11.34, 5.92], [6.3, 3.41, 10.01], [7.78, 2.33, 2.47], [10.62, 7.2, 7.1]], "O": [[4.11, 8.17, 8.11], [5.42, 3.64, 1.22], [3.4, 9.8, 0.37], [2.0, 4.14, 3.82], [2.69, 10.78, 2.72], [2.54, 4.01, 0.63], [6.27, 10.18, 10.1], [5.69, 0.94, 8.11], [8.88, 8.95, 5.27], [7.66, 10.82, 6.48], [9.68, 3.2, 5.02], [11.08, 9.18, 0.68], [1.59, 0.77, 8.77], [0.34, 5.07, 10.08], [6.67, 6.51, 8.41], [11.09, 9.85, 8.53], [7.07, 2.05, 5.67], [3.71, 1.95, 2.56], [2.2, 6.88, 6.62], [2.9, 8.59, 4.28], [0.17, 2.34, 3.08], [8.28, 6.14, 6.02], [10.68, 0.36, 10.88], [5.09, 9.98, 6.01], [9.38, 0.44, 8.38], [1.56, 8.07, 9.57], [5.23, 7.35, 5.6], [6.85, 11.32, 3.79], [11.11, 5.43, 4.82], [4.34, 1.45, 5.5], [10.8, 2.61, 8.7]]}}, "density": {"method": "The volume that VASP's r²SCAN+rVV10 gave after the learned potential's quench.", "known_error": "It was 4% from the measured density (root mean square) in 45 oxide glasses and dense films.", "g_per_cm3": 8.09}, "thermal_conductivity": {"method": "Calculated by the harmonic theory of Allen and Feldman, in r²SCAN+rVV10 without spin, by our plane-wave PAW DFT code. That relaxed the cell's atoms again at its volume, to 0.003 eV/Å, and found its force constants by perturbation theory, at 500 eV and Γ. They were interpolated to 4×4×4 wavevectors, with the long-ranged forces of the Born charges. A mode's diffusivity sums its couplings to the others by the heat flux, and we gave that sum's delta function a Gaussian's standard deviation of 0.96 meV, which is four spacings of the lower half of the modes. The modes have Bose–Einstein statistics, and the structure is frozen at every temperature. Anharmonicity, the long free paths of sound waves, any electrons' heat and a film's interfaces are left out.", "known_error": "It usually reads low, and it failed its check on films. For about 55 bulk oxide glasses at room temperature, it gave a median 0.8 of the measured value, and 0.65 to 1.1 for eight in ten. About a quarter of those were measured as diffusivities, which we multiplied by our own heat capacities. For 19 oxide and nitride films the median was 0.8 too, but that range was 0.5 to 1.6, and it predicted the changes between one laboratory's films no better than assuming none. In–Zn and In–Ga–Zn oxides read 0.45 to 0.75, and no oxide of Hf or Zr could be checked. Other temperatures are nearly unchecked, and the cold values can be much lower still, as Si₃N₄'s was at 100 K.", "cautions": ["Some of these results are doubtful; see the notes after them."], "at_300_k_w_per_m_k": 0.712, "along_x_y_and_z_at_300_k_w_per_m_k": [0.704, 0.747, 0.683], "by_temperature_w_per_m_k": {"100 K": 0.402, "150 K": 0.523, "200 K": 0.609, "250 K": 0.67, "300 K": 0.712, "400 K": 0.763, "500 K": 0.791, "600 K": 0.807}, "notes_on_the_results": {"cautions": ["In this cell, some interpolated modes away from Γ are imaginary, and are left out."]}}, "dielectric_response": {"method": "Perturbation theory in r²SCAN+rVV10 by our DFT code, on a shifted 2×2×2 mesh, with the ions' part from the harmonic modes at Γ. One soft mode can dominate that part in a cell.", "known_error": "These weren't themselves checked against measurements. In 356 oxide cells both constants were a median 2% above those of a method in VASP, whose static constant erred by about 25% against measured oxides. That one was 1.6 to 1.8 times too high for five of nine films with much La or Zr, and only 0.4 to 0.6 of the four highest measured constants, those of Nb₂O₅, SrTa₂O₆, LaLuO₃ and a bismuth borate.", "electronic_dielectric_constant": 5.61, "static_dielectric_constant": 33.7, "mean_born_charges_e": {"Hf": 4.55, "La": 4.13, "N": -3.34, "O": -2.7}}, "run_times": ["r²SCAN+rVV10 relaxation, perturbation theory with a field and Allen–Feldman sums in our DFT code (96 atoms): 830 s on 16 vCPUs (AMD EPYC)."]}